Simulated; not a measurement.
{"series": "Fluorite oxides, in a cell of 32 formula units, as a (011) film at 0% strain", "what_changes": "the host", "about": "These values are gathered from the members' own records, and the series may have further members that aren't given here. A pair of members is compared in the methods that have both. The methods disagree on it if two put it in opposite orders, each by more than any stated margin, and it's otherwise too close to tell if one is within that margin. Signs are counted likewise. A percentage is null where the mean size is within the margin. Agreement between methods doesn't show that they're right.", "quantities": [{"quantity": "the monoclinic (P2₁/c) phase's energy over that of the polar phase in the film's named orientation, in meV per formula unit", "methods_and_checks": ["DFT, from structures that the learned potential PET-MAD proposed. Each semilocal functional has its own relaxations, and any other method is a single point on those of r²SCAN+rVV10. A film is a bulk cell, strained from its own composition's stress-free polar phase. This phase takes its lowest orientation on that plane in r²SCAN+rVV10, while the polar one that it's set against isn't turned. The other methods mostly keep that orientation, which needn't be their lowest. The nearest checks against measurements follow, for r²SCAN+rVV10. The tetragonal phase's energy over the monoclinic's at 0 K, against the heats of that change in hot HfO2 and ZrO2: 28% too high on 2 values (mark 30%); the change is 98% off. This missed our marks. Whether the dopants with which one lab found a high remanent polarisation (Y, La, Sr, Ba, Nd, Sm and Er) favour polar over monoclinic HfO2, at 6.25%, more than those with a low one (Al, Ga, In, Mg, Co and Ni): 42 of 42 pairs go the right way. This met our marks. The order within either group wasn't tested. Which way HfO2's phases move with more Y, Sr, Ba, Mg or Ce, against experiment: 5 of 6 go the right way. This met our marks. The wrong one is Mg's."], "members": [{"member": "Hf0.5Zr0.5O2", "r²SCAN+rVV10": 65.3, "r²SCAN": 48.2, "PBEsol": 51.0, "LDA": 70.6, "HSE06": 31.5}, {"member": "HfO2", "r²SCAN+rVV10": 65.1, "r²SCAN": 46.6, "PBEsol": 50.3, "LDA": 69.5, "HSE06": 22.1}, {"member": "ZrO2", "r²SCAN+rVV10": 65.3, "r²SCAN": 49.4, "PBEsol": 51.5, "LDA": 71.3, "HSE06": 39.9}], "agreement": {"margin": 2.0, "all methods": {"on_each_member's_sign": {"agree": 3, "disagree": 0}, "on_each_pair's_order": {"agree": 0, "disagree": 0, "too_close_to_tell": 3}}, "r²SCAN against r²SCAN+rVV10": {"on_each_member's_sign": {"agree": 3, "disagree": 0}, "on_each_pair's_order": {"agree": 0, "disagree": 0, "too_close_to_tell": 3}, "mean_difference": -17.2, "mean_absolute_difference_as_percent_of_the_mean_size": 26.3, "mean_absolute_difference_in_changes_between_members_as_percent_of_their_mean_size": null}, "PBEsol against r²SCAN+rVV10": {"on_each_member's_sign": {"agree": 3, "disagree": 0}, "on_each_pair's_order": {"agree": 0, "disagree": 0, "too_close_to_tell": 3}, "mean_difference": -14.3, "mean_absolute_difference_as_percent_of_the_mean_size": 21.9, "mean_absolute_difference_in_changes_between_members_as_percent_of_their_mean_size": null}, "LDA against r²SCAN+rVV10": {"on_each_member's_sign": {"agree": 3, "disagree": 0}, "on_each_pair's_order": {"agree": 0, "disagree": 0, "too_close_to_tell": 3}, "mean_difference": 5.23, "mean_absolute_difference_as_percent_of_the_mean_size": 8.0, "mean_absolute_difference_in_changes_between_members_as_percent_of_their_mean_size": null}, "HSE06 against r²SCAN+rVV10": {"on_each_member's_sign": {"agree": 3, "disagree": 0}, "on_each_pair's_order": {"agree": 0, "disagree": 0, "too_close_to_tell": 3}, "mean_difference": -34.1, "mean_absolute_difference_as_percent_of_the_mean_size": 52.2, "mean_absolute_difference_in_changes_between_members_as_percent_of_their_mean_size": null}}}, {"quantity": "the tetragonal (P4₂/nmc) phase's energy over that of the polar phase in the film's named orientation, in meV per formula unit", "methods_and_checks": ["DFT, from structures that the learned potential PET-MAD proposed. Each semilocal functional has its own relaxations, and any other method is a single point on those of r²SCAN+rVV10. A film is a bulk cell, strained from its own composition's stress-free polar phase. This phase takes its lowest orientation on that plane in r²SCAN+rVV10, while the polar one that it's set against isn't turned. The other methods mostly keep that orientation, which needn't be their lowest. The nearest checks against measurements follow, for r²SCAN+rVV10. The tetragonal phase's energy over the monoclinic's at 0 K, against the heats of that change in hot HfO2 and ZrO2: 28% too high on 2 values (mark 30%); the change is 98% off. This missed our marks. Whether the dopants with which one lab found a high remanent polarisation (Y, La, Sr, Ba, Nd, Sm and Er) favour polar over monoclinic HfO2, at 6.25%, more than those with a low one (Al, Ga, In, Mg, Co and Ni): 42 of 42 pairs go the right way. This met our marks. The order within either group wasn't tested. Which way HfO2's phases move with more Y, Sr, Ba, Mg or Ce, against experiment: 5 of 6 go the right way. This met our marks. The wrong one is Mg's."], "members": [{"member": "Hf0.5Zr0.5O2", "r²SCAN+rVV10": 58.3, "r²SCAN": 59.3, "PBEsol": 55.9, "LDA": 49.3, "HSE06": 57.9}, {"member": "HfO2", "r²SCAN+rVV10": 85.0, "r²SCAN": 85.0, "PBEsol": 79.6, "LDA": 76.4, "HSE06": 79.5}, {"member": "ZrO2", "r²SCAN+rVV10": 32.1, "r²SCAN": 34.1, "PBEsol": 32.7, "LDA": 22.7, "HSE06": 36.9}], "agreement": {"margin": 2.0, "all methods": {"on_each_member's_sign": {"agree": 3, "disagree": 0}, "on_each_pair's_order": {"agree": 3, "disagree": 0}}, "r²SCAN against r²SCAN+rVV10": {"on_each_member's_sign": {"agree": 3, "disagree": 0}, "on_each_pair's_order": {"agree": 3, "disagree": 0}, "mean_difference": 1.0, "mean_absolute_difference_as_percent_of_the_mean_size": 1.7, "mean_absolute_difference_in_changes_between_members_as_percent_of_their_mean_size": 3.8}, "PBEsol against r²SCAN+rVV10": {"on_each_member's_sign": {"agree": 3, "disagree": 0}, "on_each_pair's_order": {"agree": 3, "disagree": 0}, "mean_difference": -2.4, "mean_absolute_difference_as_percent_of_the_mean_size": 4.8, "mean_absolute_difference_in_changes_between_members_as_percent_of_their_mean_size": 11.3}, "LDA against r²SCAN+rVV10": {"on_each_member's_sign": {"agree": 3, "disagree": 0}, "on_each_pair's_order": {"agree": 3, "disagree": 0}, "mean_difference": -9.0, "mean_absolute_difference_as_percent_of_the_mean_size": 15.4, "mean_absolute_difference_in_changes_between_members_as_percent_of_their_mean_size": 1.5}, "HSE06 against r²SCAN+rVV10": {"on_each_member's_sign": {"agree": 3, "disagree": 0}, "on_each_pair's_order": {"agree": 3, "disagree": 0}, "mean_difference": -0.367, "mean_absolute_difference_as_percent_of_the_mean_size": 6.1, "mean_absolute_difference_in_changes_between_members_as_percent_of_their_mean_size": 19.5}}}, {"quantity": "the best-oriented polar phase's energy over that of the polar phase in the film's named orientation, in meV per formula unit", "methods_and_checks": ["DFT, from structures that the learned potential PET-MAD proposed. Each semilocal functional has its own relaxations, and any other method is a single point on those of r²SCAN+rVV10. A film is a bulk cell, strained from its own composition's stress-free polar phase. This phase takes its lowest orientation on that plane in r²SCAN+rVV10, while the polar one that it's set against isn't turned. The other methods mostly keep that orientation, which needn't be their lowest. The nearest checks against measurements follow, for r²SCAN+rVV10. The tetragonal phase's energy over the monoclinic's at 0 K, against the heats of that change in hot HfO2 and ZrO2: 28% too high on 2 values (mark 30%); the change is 98% off. This missed our marks. Whether the dopants with which one lab found a high remanent polarisation (Y, La, Sr, Ba, Nd, Sm and Er) favour polar over monoclinic HfO2, at 6.25%, more than those with a low one (Al, Ga, In, Mg, Co and Ni): 42 of 42 pairs go the right way. This met our marks. The order within either group wasn't tested. Which way HfO2's phases move with more Y, Sr, Ba, Mg or Ce, against experiment: 5 of 6 go the right way. This met our marks. The wrong one is Mg's."], "members": [{"member": "Hf0.5Zr0.5O2", "r²SCAN+rVV10": 0.0, "r²SCAN": 0.0, "PBEsol": 0.0, "LDA": 0.0, "HSE06": 0.0}, {"member": "HfO2", "r²SCAN+rVV10": 0.0, "r²SCAN": 0.0, "PBEsol": 0.0, "LDA": 0.0, "HSE06": 0.0}, {"member": "ZrO2", "r²SCAN+rVV10": 0.0, "r²SCAN": 0.0, "PBEsol": 0.0, "LDA": 0.0, "HSE06": 0.0}], "agreement": {"margin": 2.0, "all methods": {"on_each_member's_sign": {"agree": 0, "disagree": 0, "too_close_to_tell": 3}, "on_each_pair's_order": {"agree": 0, "disagree": 0, "too_close_to_tell": 3}}, "r²SCAN against r²SCAN+rVV10": {"on_each_member's_sign": {"agree": 0, "disagree": 0, "too_close_to_tell": 3}, "on_each_pair's_order": {"agree": 0, "disagree": 0, "too_close_to_tell": 3}, "mean_difference": 0.0, "mean_absolute_difference_as_percent_of_the_mean_size": null, "mean_absolute_difference_in_changes_between_members_as_percent_of_their_mean_size": null}, "PBEsol against r²SCAN+rVV10": {"on_each_member's_sign": {"agree": 0, "disagree": 0, "too_close_to_tell": 3}, "on_each_pair's_order": {"agree": 0, "disagree": 0, "too_close_to_tell": 3}, "mean_difference": 0.0, "mean_absolute_difference_as_percent_of_the_mean_size": null, "mean_absolute_difference_in_changes_between_members_as_percent_of_their_mean_size": null}, "LDA against r²SCAN+rVV10": {"on_each_member's_sign": {"agree": 0, "disagree": 0, "too_close_to_tell": 3}, "on_each_pair's_order": {"agree": 0, "disagree": 0, "too_close_to_tell": 3}, "mean_difference": 0.0, "mean_absolute_difference_as_percent_of_the_mean_size": null, "mean_absolute_difference_in_changes_between_members_as_percent_of_their_mean_size": null}, "HSE06 against r²SCAN+rVV10": {"on_each_member's_sign": {"agree": 0, "disagree": 0, "too_close_to_tell": 3}, "on_each_pair's_order": {"agree": 0, "disagree": 0, "too_close_to_tell": 3}, "mean_difference": 0.0, "mean_absolute_difference_as_percent_of_the_mean_size": null, "mean_absolute_difference_in_changes_between_members_as_percent_of_their_mean_size": null}}}, {"quantity": "the polar phase's gap, in eV", "methods_and_checks": ["DFT, from structures that the learned potential PET-MAD proposed. Each semilocal functional has its own relaxations, and any other method is a single point on those of r²SCAN+rVV10. A film is a bulk cell, strained from its own composition's stress-free polar phase. The gap counts a defect's level. The nearest checks against measurements follow. The HSE06 gap, against a film of Hf0.5Zr0.5O2: 6% too high on 1 value (mark 10%). This met our marks."], "members": [{"member": "Hf0.5Zr0.5O2", "r²SCAN+rVV10": 4.58, "r²SCAN": 4.58, "PBEsol": 4.03, "LDA": 4.05, "HSE06": 5.72}, {"member": "HfO2", "r²SCAN+rVV10": 4.98, "r²SCAN": 4.98, "PBEsol": 4.38, "LDA": 4.37, "HSE06": 6.14}, {"member": "ZrO2", "r²SCAN+rVV10": 4.4, "r²SCAN": 4.4, "PBEsol": 3.87, "LDA": 3.9, "HSE06": 5.52}], "agreement": {"margin": 0.03, "all methods": {"on_each_member's_sign": {"agree": 3, "disagree": 0}, "on_each_pair's_order": {"agree": 3, "disagree": 0}}, "r²SCAN against r²SCAN+rVV10": {"on_each_member's_sign": {"agree": 3, "disagree": 0}, "on_each_pair's_order": {"agree": 3, "disagree": 0}, "mean_difference": 0.0, "mean_absolute_difference_as_percent_of_the_mean_size": 0.0, "mean_absolute_difference_in_changes_between_members_as_percent_of_their_mean_size": 0.0}, "PBEsol against r²SCAN+rVV10": {"on_each_member's_sign": {"agree": 3, "disagree": 0}, "on_each_pair's_order": {"agree": 3, "disagree": 0}, "mean_difference": -0.56, "mean_absolute_difference_as_percent_of_the_mean_size": 12.0, "mean_absolute_difference_in_changes_between_members_as_percent_of_their_mean_size": 12.1}, "LDA against r²SCAN+rVV10": {"on_each_member's_sign": {"agree": 3, "disagree": 0}, "on_each_pair's_order": {"agree": 3, "disagree": 0}, "mean_difference": -0.547, "mean_absolute_difference_as_percent_of_the_mean_size": 11.7, "mean_absolute_difference_in_changes_between_members_as_percent_of_their_mean_size": 19.0}, "HSE06 against r²SCAN+rVV10": {"on_each_member's_sign": {"agree": 3, "disagree": 0}, "on_each_pair's_order": {"agree": 3, "disagree": 0}, "mean_difference": 1.14, "mean_absolute_difference_as_percent_of_the_mean_size": 24.5, "mean_absolute_difference_in_changes_between_members_as_percent_of_their_mean_size": 6.9}}}, {"quantity": "the barrier to uniform reversal by the tetragonal structure, in meV per formula unit", "methods_and_checks": ["DFT, from structures that the learned potential PET-MAD proposed. Each semilocal functional has its own relaxations, and any other method is a single point on those of r²SCAN+rVV10. A film is a bulk cell, strained from its own composition's stress-free polar phase. A barrier is its top over the starting state, so it leaves out the larger climb from any lower structure on the way. Barriers have no measured values. The nearest checks against measurements follow, for r²SCAN+rVV10. The steepest slope of a uniform reversal's energy against its polarisation, on the route where it's least, against the coercive fields along c of (111) HfO2 films with Ce, Y or Zr: 7.7 times as large on 5 values (mark 50%). This missed our marks. Films switch by nuclei and moving walls."], "members": [{"member": "Hf0.5Zr0.5O2", "r²SCAN+rVV10": 63.7, "r²SCAN": 62.3, "PBEsol": 61.1, "LDA": 60.2, "HSE06": 61.0}, {"member": "HfO2", "r²SCAN+rVV10": 87.6, "r²SCAN": 86.0, "PBEsol": 82.1, "LDA": 82.4, "HSE06": 81.6}, {"member": "ZrO2", "r²SCAN+rVV10": 43.4, "r²SCAN": 41.7, "PBEsol": 43.2, "LDA": 41.8, "HSE06": 42.1}], "agreement": {"margin": 2.0, "all methods": {"on_each_member's_sign": {"agree": 3, "disagree": 0}, "on_each_pair's_order": {"agree": 3, "disagree": 0}}, "r²SCAN against r²SCAN+rVV10": {"on_each_member's_sign": {"agree": 3, "disagree": 0}, "on_each_pair's_order": {"agree": 3, "disagree": 0}, "mean_difference": -1.57, "mean_absolute_difference_as_percent_of_the_mean_size": 2.4, "mean_absolute_difference_in_changes_between_members_as_percent_of_their_mean_size": 0.7}, "PBEsol against r²SCAN+rVV10": {"on_each_member's_sign": {"agree": 3, "disagree": 0}, "on_each_pair's_order": {"agree": 3, "disagree": 0}, "mean_difference": -2.77, "mean_absolute_difference_as_percent_of_the_mean_size": 4.3, "mean_absolute_difference_in_changes_between_members_as_percent_of_their_mean_size": 12.0}, "LDA against r²SCAN+rVV10": {"on_each_member's_sign": {"agree": 3, "disagree": 0}, "on_each_pair's_order": {"agree": 3, "disagree": 0}, "mean_difference": -3.43, "mean_absolute_difference_as_percent_of_the_mean_size": 5.3, "mean_absolute_difference_in_changes_between_members_as_percent_of_their_mean_size": 8.1}, "HSE06 against r²SCAN+rVV10": {"on_each_member's_sign": {"agree": 3, "disagree": 0}, "on_each_pair's_order": {"agree": 3, "disagree": 0}, "mean_difference": -3.33, "mean_absolute_difference_as_percent_of_the_mean_size": 5.1, "mean_absolute_difference_in_changes_between_members_as_percent_of_their_mean_size": 10.6}}}, {"quantity": "the barrier to uniform reversal across the cation planes, in meV per formula unit", "methods_and_checks": ["DFT, from structures that the learned potential PET-MAD proposed. Each semilocal functional has its own relaxations, and any other method is a single point on those of r²SCAN+rVV10. A film is a bulk cell, strained from its own composition's stress-free polar phase. A barrier is its top over the starting state, so it leaves out the larger climb from any lower structure on the way. Barriers have no measured values. The nearest checks against measurements follow, for r²SCAN+rVV10. The steepest slope of a uniform reversal's energy against its polarisation, on the route where it's least, against the coercive fields along c of (111) HfO2 films with Ce, Y or Zr: 7.7 times as large on 5 values (mark 50%). This missed our marks. Films switch by nuclei and moving walls."], "members": [{"member": "Hf0.5Zr0.5O2", "r²SCAN+rVV10": 151.0, "r²SCAN": 163.7, "PBEsol": 155.0, "LDA": 152.7, "HSE06": 183.1}, {"member": "HfO2", "r²SCAN+rVV10": 170.5, "r²SCAN": 183.8, "PBEsol": 173.0, "LDA": 170.4, "HSE06": 201.8}, {"member": "ZrO2", "r²SCAN+rVV10": 132.3, "r²SCAN": 144.7, "PBEsol": 137.8, "LDA": 135.8, "HSE06": 165.3}], "agreement": {"margin": 2.0, "all methods": {"on_each_member's_sign": {"agree": 3, "disagree": 0}, "on_each_pair's_order": {"agree": 3, "disagree": 0}}, "r²SCAN against r²SCAN+rVV10": {"on_each_member's_sign": {"agree": 3, "disagree": 0}, "on_each_pair's_order": {"agree": 3, "disagree": 0}, "mean_difference": 12.8, "mean_absolute_difference_as_percent_of_the_mean_size": 8.5, "mean_absolute_difference_in_changes_between_members_as_percent_of_their_mean_size": 2.4}, "PBEsol against r²SCAN+rVV10": {"on_each_member's_sign": {"agree": 3, "disagree": 0}, "on_each_pair's_order": {"agree": 3, "disagree": 0}, "mean_difference": 4.0, "mean_absolute_difference_as_percent_of_the_mean_size": 2.6, "mean_absolute_difference_in_changes_between_members_as_percent_of_their_mean_size": 7.9}, "LDA against r²SCAN+rVV10": {"on_each_member's_sign": {"agree": 3, "disagree": 0}, "on_each_pair's_order": {"agree": 3, "disagree": 0}, "mean_difference": 1.7, "mean_absolute_difference_as_percent_of_the_mean_size": 1.2, "mean_absolute_difference_in_changes_between_members_as_percent_of_their_mean_size": 9.4}, "HSE06 against r²SCAN+rVV10": {"on_each_member's_sign": {"agree": 3, "disagree": 0}, "on_each_pair's_order": {"agree": 3, "disagree": 0}, "mean_difference": 32.1, "mean_absolute_difference_as_percent_of_the_mean_size": 21.2, "mean_absolute_difference_in_changes_between_members_as_percent_of_their_mean_size": 4.5}}}, {"quantity": "the barrier on the lowest free path found, in meV per formula unit", "methods_and_checks": ["DFT, from structures that the learned potential PET-MAD proposed. Each semilocal functional has its own relaxations, and any other method is a single point on those of r²SCAN+rVV10. A film is a bulk cell, strained from its own composition's stress-free polar phase. A barrier is its top over the starting state, so it leaves out the larger climb from any lower structure on the way. On a free path the rows of atoms needn't reverse in step, so its barrier depends on the cell's size. The main method is r²SCAN+rVV10. The other methods have only the saddle that is highest in the main one. Barriers have no measured values. The nearest checks against measurements follow, for r²SCAN+rVV10. The steepest slope of a uniform reversal's energy against its polarisation, on the route where it's least, against the coercive fields along c of (111) HfO2 films with Ce, Y or Zr: 7.7 times as large on 5 values (mark 50%). This missed our marks. Films switch by nuclei and moving walls."], "members": [{"member": "Hf0.5Zr0.5O2", "r²SCAN+rVV10": 56.4, "r²SCAN": 61.1, "PBEsol": 56.0, "LDA": 55.8, "HSE06": 66.8}, {"member": "HfO2", "r²SCAN+rVV10": 56.4, "r²SCAN": 56.5, "PBEsol": 52.3, "LDA": 55.5, "HSE06": 53.5}, {"member": "ZrO2", "r²SCAN+rVV10": 43.2, "r²SCAN": 41.6, "PBEsol": 43.1, "LDA": 41.7, "HSE06": 42.0}], "agreement": {"margin": 2.0, "all methods": {"on_each_member's_sign": {"agree": 3, "disagree": 0}, "on_each_pair's_order": {"agree": 2, "disagree": 0, "too_close_to_tell": 1}}, "r²SCAN against r²SCAN+rVV10": {"on_each_member's_sign": {"agree": 3, "disagree": 0}, "on_each_pair's_order": {"agree": 2, "disagree": 0, "too_close_to_tell": 1}, "mean_difference": 1.07, "mean_absolute_difference_as_percent_of_the_mean_size": 4.1, "mean_absolute_difference_in_changes_between_members_as_percent_of_their_mean_size": 47.7}, "PBEsol against r²SCAN+rVV10": {"on_each_member's_sign": {"agree": 3, "disagree": 0}, "on_each_pair's_order": {"agree": 2, "disagree": 0, "too_close_to_tell": 1}, "mean_difference": -1.53, "mean_absolute_difference_as_percent_of_the_mean_size": 2.9, "mean_absolute_difference_in_changes_between_members_as_percent_of_their_mean_size": 30.3}, "LDA against r²SCAN+rVV10": {"on_each_member's_sign": {"agree": 3, "disagree": 0}, "on_each_pair's_order": {"agree": 2, "disagree": 0, "too_close_to_tell": 1}, "mean_difference": -1.0, "mean_absolute_difference_as_percent_of_the_mean_size": 1.9, "mean_absolute_difference_in_changes_between_members_as_percent_of_their_mean_size": 6.8}, "HSE06 against r²SCAN+rVV10": {"on_each_member's_sign": {"agree": 3, "disagree": 0}, "on_each_pair's_order": {"agree": 2, "disagree": 0, "too_close_to_tell": 1}, "mean_difference": 2.1, "mean_absolute_difference_as_percent_of_the_mean_size": 9.3, "mean_absolute_difference_in_changes_between_members_as_percent_of_their_mean_size": 100.8}}}, {"quantity": "the polarisation that reverses by the tetragonal structure, in μC/cm²", "methods_and_checks": ["DFT, from structures that the learned potential PET-MAD proposed. Each semilocal functional has its own relaxations, and any other method is a single point on those of r²SCAN+rVV10. A film is a bulk cell, strained from its own composition's stress-free polar phase. The nearest checks against measurements follow, for r²SCAN+rVV10. The polarisation by the tetragonal route, against spontaneous ones inferred from Y-doped HfO2 films: 12% off on 3 values (mark 20%). This met our marks. That polarisation, against √3 times the remanent one of (111) HfO2 films with Ce, Y or Zr: 2.1 times as large on 5 values (mark 20%); the changes are 46% off; 2 of 2 go the right way. This missed our marks. A remanent value counts only the part of a film that is polar and switches."], "members": [{"member": "Hf0.5Zr0.5O2", "r²SCAN+rVV10": 53.8, "r²SCAN": 52.0, "PBEsol": 54.5, "LDA": 56.6}, {"member": "HfO2", "r²SCAN+rVV10": 53.9, "r²SCAN": 52.1, "PBEsol": 54.4, "LDA": 56.8}, {"member": "ZrO2", "r²SCAN+rVV10": 53.7, "r²SCAN": 51.7, "PBEsol": 54.5, "LDA": 56.4}], "agreement": {"margin": 0.3, "all methods": {"on_each_member's_sign": {"agree": 3, "disagree": 0}, "on_each_pair's_order": {"agree": 0, "disagree": 0, "too_close_to_tell": 3}}, "r²SCAN against r²SCAN+rVV10": {"on_each_member's_sign": {"agree": 3, "disagree": 0}, "on_each_pair's_order": {"agree": 0, "disagree": 0, "too_close_to_tell": 3}, "mean_difference": -1.87, "mean_absolute_difference_as_percent_of_the_mean_size": 3.5, "mean_absolute_difference_in_changes_between_members_as_percent_of_their_mean_size": null}, "PBEsol against r²SCAN+rVV10": {"on_each_member's_sign": {"agree": 3, "disagree": 0}, "on_each_pair's_order": {"agree": 0, "disagree": 0, "too_close_to_tell": 3}, "mean_difference": 0.667, "mean_absolute_difference_as_percent_of_the_mean_size": 1.2, "mean_absolute_difference_in_changes_between_members_as_percent_of_their_mean_size": null}, "LDA against r²SCAN+rVV10": {"on_each_member's_sign": {"agree": 3, "disagree": 0}, "on_each_pair's_order": {"agree": 0, "disagree": 0, "too_close_to_tell": 3}, "mean_difference": 2.8, "mean_absolute_difference_as_percent_of_the_mean_size": 5.2, "mean_absolute_difference_in_changes_between_members_as_percent_of_their_mean_size": null}}}, {"quantity": "the polarisation that reverses across the cation planes, in μC/cm²", "methods_and_checks": ["DFT, from structures that the learned potential PET-MAD proposed. Each semilocal functional has its own relaxations, and any other method is a single point on those of r²SCAN+rVV10. A film is a bulk cell, strained from its own composition's stress-free polar phase. The nearest checks against measurements follow, for r²SCAN+rVV10. The polarisation by the tetragonal route, against spontaneous ones inferred from Y-doped HfO2 films: 12% off on 3 values (mark 20%). This met our marks. That polarisation, against √3 times the remanent one of (111) HfO2 films with Ce, Y or Zr: 2.1 times as large on 5 values (mark 20%); the changes are 46% off; 2 of 2 go the right way. This missed our marks. A remanent value counts only the part of a film that is polar and switches."], "members": [{"member": "Hf0.5Zr0.5O2", "r²SCAN+rVV10": 67.3, "r²SCAN": 68.5, "PBEsol": 66.9, "LDA": 66.7}, {"member": "HfO2", "r²SCAN+rVV10": 68.1, "r²SCAN": 69.3, "PBEsol": 67.7, "LDA": 67.4}, {"member": "ZrO2", "r²SCAN+rVV10": 66.5, "r²SCAN": 67.8, "PBEsol": 66.2, "LDA": 66.1}], "agreement": {"margin": 0.3, "all methods": {"on_each_member's_sign": {"agree": 3, "disagree": 0}, "on_each_pair's_order": {"agree": 3, "disagree": 0}}, "r²SCAN against r²SCAN+rVV10": {"on_each_member's_sign": {"agree": 3, "disagree": 0}, "on_each_pair's_order": {"agree": 3, "disagree": 0}, "mean_difference": 1.23, "mean_absolute_difference_as_percent_of_the_mean_size": 1.8, "mean_absolute_difference_in_changes_between_members_as_percent_of_their_mean_size": 6.2}, "PBEsol against r²SCAN+rVV10": {"on_each_member's_sign": {"agree": 3, "disagree": 0}, "on_each_pair's_order": {"agree": 3, "disagree": 0}, "mean_difference": -0.367, "mean_absolute_difference_as_percent_of_the_mean_size": 0.5, "mean_absolute_difference_in_changes_between_members_as_percent_of_their_mean_size": 6.2}, "LDA against r²SCAN+rVV10": {"on_each_member's_sign": {"agree": 3, "disagree": 0}, "on_each_pair's_order": {"agree": 3, "disagree": 0}, "mean_difference": -0.567, "mean_absolute_difference_as_percent_of_the_mean_size": 0.8, "mean_absolute_difference_in_changes_between_members_as_percent_of_their_mean_size": 18.7}}}]}